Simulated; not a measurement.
{"formula": "Hf3PdC", "space_group": "Cmcm", "property": "electric field gradients and quadrupole couplings", "method": {"name": "r²SCAN", "program": "our DFT code", "known_error": "In our tests on 74 crystals, 83 quadrupole couplings of various elements lay typically 10% from the measured ones, and within 25% four times in five, though small ones can be far off."}, "notes": ["The gradients are for atoms at rest. Vzz is the tensor's principal value of largest size. A coupling is the size of eQVzz/h, for the isotope's tabulated quadrupole moment Q (Stone, IAEA, INDC(NDS)-0833, 2021). A site's number counts its element's sites in the structure's order.", "Spin–orbit coupling is left out, which can move the gradients at and beside Hf. In our tests it moved some heavy elements' by next to nothing, and Bi's in Bi₂Se₃ by over half.", "The gradient at Pd is what is left of large parts that cancel. In our repeats of gradients over 0.3 × 10²¹ V/m² that passed our other checks, our DFT code's and VASP's sizes differed by over a quarter at 3 of 36 sites of Pd and 12 of 55 of Pt."], "caution": "Some of these results are doubtful; see the notes after them.", "values": {"sites": {"Hf1": {"Vzz_1e21_V_per_m2": -24.3, "asymmetry": 0.85, "Vzz_axis": "along c", "isotope": "177Hf", "quadrupole_coupling_size_MHz": 1979, "highest_NQR_line_MHz": 391}, "Hf2": {"Vzz_1e21_V_per_m2": 16.6, "asymmetry": 0.37, "Vzz_axis": "at 84° to its shortest bond (to C)", "isotope": "177Hf", "quadrupole_coupling_size_MHz": 1355, "highest_NQR_line_MHz": 286}, "Pd": {"Vzz_1e21_V_per_m2": 11.2, "asymmetry": 0.46, "isotope": "105Pd", "quadrupole_coupling_size_MHz": 178, "highest_NQR_line_MHz": 51.4}, "C": {"Vzz_1e21_V_per_m2": 0.4, "asymmetry": 0.47}}}, "structure": {"cell": {"a": 3.295, "b": 11.613, "c": 8.883}, "sites": [["Hf", "4c", 0, 0.0559, 0.25], ["Hf", "8f", 0, 0.3732, 0.0589], ["Pd", "4c", 0, 0.7482, 0.25], ["C", "4a", 0, 0, 0]], "relaxed_in": "r²SCAN", "starting_structure": "a calculated one from the Open Quantum Materials Database"}, "ground_state": {"method": "r²SCAN", "program": "our DFT code", "energy_above_hull_meV_per_atom": 0, "magnetic_order": "none"}, "notes_on_the_results": {"notes": ["At Pd and C, a coarser mesh of k-points may change the gradient by up to a quarter, or by 0.04 × 10²¹ V/m² where it is small.", "Where the asymmetry is near 1, Vzz's sign and axis say little."]}, "run_times": {"this_property": ["Our DFT code, r²SCAN single point with electric field gradients, 2 runs (10 atoms): 24 s (1,176 k-points) and 39 s (2,430 k-points) on 16 vCPUs."]}}